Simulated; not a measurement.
{"formula": "CaLa5Zn4", "space_group": "P4/mmm", "property": "a calculation that gave no result", "of": {"calculation": "magnetocrystalline anisotropy", "settings": {"functional": "r2SCAN", "self-consistent": false}}, "method": {"name": "magnetocrystalline anisotropy, for the crystal as relaxed in r²SCAN", "program": "dft"}, "caution": "The crystal's structure or ground state is in some doubt; see the notes after the results.", "structure": {"cell": {"a": 3.793, "c": 20.417}, "sites": [["Ca", "1a", 0, 0, 0], ["La", "1d", 0.5, 0.5, 0.5], ["La", "2h", 0.5, 0.5, 0.143], ["La", "2h", 0.5, 0.5, 0.3183], ["Zn", "2g", 0, 0, 0.2269], ["Zn", "2g", 0, 0, 0.409]], "relaxed_in": "r²SCAN", "starting_structure": "a calculated one from the Alexandria database"}, "ground_state": {"method": "r²SCAN", "program": "dft", "energy_above_hull_meV_per_atom": 18, "magnetic_order": "ferrimagnetic"}, "notes_on_the_results": {"notes": ["The anisotropy is not settled, since the spins' response to spin–orbit coupling could not be solved.", "The remaining notes are on the crystal's structure and ground state.", "DFT often gives a metal weak moments that the real one lacks, so this one's may not be real."]}, "run_times": {"this_calculation": ["r²SCAN single point with force-theorem magnetic anisotropy, stopped by an error (10 atoms, 162 k-points, spin-polarised): 8.5 min on 16 vCPUs (AMD EPYC)."]}}